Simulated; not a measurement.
{"formula": "SrSeO4", "space_group": "P2_1/c", "property": "the band gap in LAK, TASK, mTASK or HLE17, semilocal stand-ins for a hybrid", "method": {"name": "a meta-GGA made for gaps, starting from the crystal as relaxed in r²SCAN", "program": "VASP 6.6.1", "settings": {"functional": "LAK"}, "run_in": "LAK", "in_general": "Each meta-GGA is self-consistent on the ground state's structure and magnetic order, without spin–orbit coupling. Against measured gaps, our mean signed errors for s–p semiconductors and for insulators over 4.5 eV were: TASK +0.1 and −0.5 eV, mTASK +0.4 and +0.5, LAK −0.2 and −2.4, HLE17 −0.3 and −1.7, and r²SCAN −0.6 and −2.5. All were low for oxides with empty d shells, and TASK averaged −0.7 in oxides and fluorides. VASP gives the levels, and our own scripts find the band edges. Any check in GPAW calls Libxc through a wrapper of our own for LAK and HLE17, and makes some of its PAW files afresh."}, "structure": {"cell": {"a": 6.871, "b": 7.355, "c": 8.665, "beta": 127.03}, "sites": [["Sr", "4e", 0.1787, 0.1567, 0.2795], ["Se", "4e", 0.3085, 0.665, 0.1935], ["O", "4e", 0.1165, 0.6621, 0.6148], ["O", "4e", 0.1913, 0.5047, 0.2469], ["O", "4e", 0.3287, 0.6099, 0.0194], ["O", "4e", 0.4108, 0.2152, 0.1241]], "relaxed_in": "r²SCAN", "starting_structure": "a measured one from the Crystallography Open Database"}, "values": {"band_gap_in_LAK_in_eV": 4.79, "excess_of_the_least_direct_gap_over_the_band_gap_in_LAK_in_eV": 0.01}, "notes_on_the_results": {"notes": ["Band gap in LAK, by VASP, on the structure that r²SCAN gave: 4.79 eV, indirect, from the zone-boundary point k = (0.5, 0, 0) to Γ. The least direct gap is 4.81 eV, at Γ. Here k is in the reciprocal axes of the conventional cell.", "Band gap in r²SCAN itself, by our DFT code in the ground state: 4.67 eV, indirect, from the zone-boundary point k = (0.5, 0, 0) to Γ."]}, "run_times": {"this_calculation": ["VASP, LAK ground state and band-edge search (24 atoms, 36 k-points): 10 min on 16 vCPUs (AMD EPYC)."]}}